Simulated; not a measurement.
{"formula": "Ba3Si6O9N4", "space_group": "P3", "property": "orbital make-up of the electronic states", "method": {"name": "r²SCAN, with Löwdin's projections of the states", "program": "our DFT code", "known_error": "In our tests on 61 crystals, our DFT code and VASP agreed within 0.05 eV on a centre and 1 point on a share nine times in ten, but another choice of orbitals often changes a share by 10 to 60% of itself, and typically moves a centre by 0.1 eV, or by 0.3 for an early metal's d and 0.7 for a metal's p."}, "notes": ["Our DFT code projects the states on free atoms' orbitals, made orthogonal by Löwdin's method, and our own script averages over energy, so counts and shares are approximate.", "A shell's centre is the mean energy of the middle 80% of its filled states, over all its element's atoms, and its marks are the means around their 10% and 90% points. Its count includes its share of the bonds, so a formally empty shell has one too.", "What a shell has below the lowest energy that is counted, as in the 2s bands of N, O and F, is left out, so its count can be short.", "Energies are from the valence-band top, and states are counted down to −12 eV, or −17 for Ba 5p. A shell may have gaps between its marks, so its centre is a mean and needn't be a level. Weight in a distant band can pull a mark far out, and the centre too.", "The shares of the highest filled and the lowest empty state are means over any states that are degenerate with them. Those within 0.3 eV can differ, since a flatter band nearby can outweigh that state.", "The empty d shell of Ba is projected on for the shares, and not for the counts.", "The d shell of Ba is wide enough to take in part of the neighbours' states, so its weight in the filled states can be too high.", "These states are calculated without spin–orbit coupling, which would split Ba 5p.", "The remaining notes are on the crystal's structure and ground state.", "The gap in r²SCAN is typically 20 to 30% too narrow, by our tests."], "caution": "Some of these results are doubtful; see the notes after them.", "values": {"filled_shells": {"Ba 5p": {"electrons_per_atom": 5.9, "centre_eV": -10.58, "lower_mark_eV": -10.8, "upper_mark_eV": -9.6}, "Si 3p": {"electrons_per_atom": 1.0, "centre_eV": -4.66, "lower_mark_eV": -7.5, "upper_mark_eV": -2.1}, "O 2p": {"electrons_per_atom": 5.2, "centre_eV": -2.66, "lower_mark_eV": -6.3, "upper_mark_eV": -1.0}, "N 2p": {"electrons_per_atom": 4.6, "centre_eV": -3.43, "lower_mark_eV": -7.2, "upper_mark_eV": -0.4}}, "shares_within_0.3_eV_of_the_valence_band_top_percent": {"N 2p": 57, "O 2p": 37, "Ba 5d": 2, "Si 3p": 1, "the rest": 3}, "shares_within_0.3_eV_of_the_conduction_band_bottom_percent": {"Ba 5d": 8, "O 2p": 2, "Si 3p": 2, "N 2p": 1, "the rest": 87}, "shares_of_the_highest_filled_state_percent": {"N 2p": 59, "O 2p": 37, "Ba 5d": 1, "Si 3p": 1, "the rest": 2}, "shares_of_the_lowest_empty_state_percent": {"Ba 5d": 6, "O 2p": 1, "Si 3p": 1, "the rest": 93}}, "structure": {"cell": {"a": 7.256, "c": 6.794}, "sites": [["Ba", "1a", 0, 0, 0], ["Ba", "1b", "1/3", "2/3", 0.1279], ["Ba", "1c", "2/3", "1/3", 0.1893], ["Si", "3d", 0.0403, 0.7868, 0.4844], ["Si", "3d", 0.451, 0.0739, 0.6963], ["O", "3d", 0.0097, 0.7205, 0.257], ["O", "3d", 0.1187, 0.4106, 0.5449], ["O", "3d", 0.3925, 0.016, 0.9229], ["N", "1a", 0, 0, 0.5334], ["N", "3d", 0.4251, 0.2942, 0.6321]], "relaxed_in": "r²SCAN", "starting_structure": "a calculated one from the Materials Project"}, "ground_state": {"method": "r²SCAN", "program": "our DFT code", "energy_above_hull_meV_per_atom": 0, "magnetic_order": "none"}, "notes_on_the_results": {"notes": ["The highest energy at which Ba 5p holds most of the states is −10.31 eV, and the next band begins 1.65 eV above that.", "The rest of the states lies in shells that aren't named, such as most elements' outer s, or in no orbital, as between the atoms. At the conduction-band bottom it is so large that the named shells are a poor description. Most metals' empty p shells aren't projected on, so their neighbours' counts and shares take in part of that weight."]}, "run_times": {"this_property": ["Our DFT code, r²SCAN single point with density of states, 2 runs (22 atoms, 4×4×4 k-mesh, 648-point k-mesh for the density of states): 31 to 33 s each on 16 vCPUs (AMD EPYC).", "Of these, the runs added for the analysis of the shells used 8.8 vCPU-minutes.", "Of these, the runs added for the analysis of the band edges used 8.3 vCPU-minutes."]}}